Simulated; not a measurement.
{"formula": "FePTe", "space_group": "P2_1/c", "property": "spin–orbit splittings at the band edges", "method": {"name": "r²SCAN with spin–orbit coupling", "program": "dft", "known_error": "In our tests on 11 semiconductors with no atom heavier than tellurium, r²SCAN's split-off energies were typically 5% under the measured ones (in Carrier and Wei, arXiv:cond-mat/0403409), while its gaps are usually too narrow, and its spin splittings have had only one test against measurement (Sakano et al., arXiv:1205.3005)."}, "notes": ["The bands, and so the gap, were made self-consistent with spin–orbit coupling, with no atom moved.", "The crystal has an inversion, which with time reversal keeps every level twofold, so no band's spins are split.", "Coordinates of k are in the reciprocal axes of the conventional cell."], "caution": "The crystal's structure or ground state is in some doubt; see the notes after the results.", "structure": {"cell": {"a": 6.048, "b": 5.938, "c": 6.032, "beta": 113.32}, "sites": [["Fe", "4e", 0.2044, 0.0172, 0.2041], ["P", "4e", 0.139, 0.1459, 0.8376], ["Te", "4e", 0.3437, 0.6246, 0.1398]], "relaxed_in": "r²SCAN", "starting_structure": "a calculated one from the Alexandria database"}, "values": {"r²SCAN_gap_without_the_coupling_eV": 1.04, "r²SCAN_gap_with_the_coupling_eV": 1.02, "valence_top_at": "zone-boundary point k = (0.5, 0, 0)", "conduction_bottom_at": "zone-boundary point k = (0.5, 0.5, −0.5)", "valence_spin_splitting_meV": 0, "valence_spin_splitting_coefficient_α_eV_Å": 0, "conduction_spin_splitting_meV": 0, "conduction_spin_splitting_coefficient_α_eV_Å": 0}, "ground_state": {"method": "r²SCAN", "program": "dft", "energy_above_hull_meV_per_atom": 74, "magnetic_order": "none"}, "notes_on_the_results": {"notes": ["Without the coupling, neither edge is a threefold level that lies clear of the other bands, so no split-off energy is given.", "The remaining notes are on the crystal's structure and ground state.", "Without spin–orbit coupling, a narrow gap in r²SCAN of a compound of Sb, Te, Hg or Tl can be too wide as well as too narrow."]}, "run_times": {"this_property": ["r²SCAN+SOC single point with band energies (12 atoms, 48 k-points, with a search for the band edges over many further k-points): 13 s on 16 vCPUs (AMD EPYC)."]}}